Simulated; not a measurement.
{"fragment": "AlI3", "formula": "AlI3", "covered_by": "Cl*, 12 in the cell, or 8.8 a nm²", "face": "γ-TiAl(110)", "about": "Part of a network of reactions for the thermal atomic layer deposition of TiAl on itself. The slab was cut from the crystal at rev-vdW-DF2's lattice (a = 2.808, c = 4.064 Å), and is 8.4 Å thick, with its lowest 57% of atoms held and Al outermost. Its indices are those of the usual four-atom cell, whose a is √2 times that one. In rev-vdW-DF2 it had the lowest surface energy, by only 1 to 3%, of 8 endings of 5 low-index faces that aren't polar, each in its smallest cell, at chemical potentials midway between those of the film's equilibria with its two neighbouring solids. In rev-vdW-DF2's tests of this slab with Cl, CO and an adatom, a finer k-mesh than the energies' moved an energy of adsorption by up to 0.02 eV (1.3%), a wider cell (where the site was the same) by 0.02 eV (1.4%), and more held layers by 0.09 eV (6.0%), where the percentages are of those energies' mean size. The film is taken to be this form of the crystal, though it may grow in another, or be amorphous. The clean slab has no moment in rev-vdW-DF2, but r²SCAN+rVV10 has a magnetic state that is 5 meV an atom lower, which isn't used.", "method": "Plane-wave PAW DFT in our DFT code. rev-vdW-DF2 made the structures and vibrations, from starts that learned potentials proposed, and r²SCAN+rVV10, optB88-vdW and RPBE are single points on those structures. optB88-vdW is close kin to rev-vdW-DF2, so their agreement shows little. RPBE has no dispersion, so it binds large fragments too weakly, to the slab and to each other. A star marks what is adsorbed. Energies are electronic, with no zero-point energy unless they say so. PET-MAD ran with D3 dispersion. The slab is Al48Ti36, with its lowest 48 atoms held, in a cell of 1.37 nm² by 27.5 Å, with a dipole correction. Its k-mesh is 2×2 shifted for structures and 3×3 for energies, which are extrapolated from a Gaussian smearing of 0.2 eV. Each energy had a search for lower electronic states. rev-vdW-DF2's also tested for a magnet, and the other methods have spin only where it found one. In a bond or a structure the slab's atoms are marked (s) and the layer's (l), and z is from the slab's highest atom under the layer alone. Atoms count as bonded within 1.22 times the sum of their covalent radii plus 0.1 Å, and hollows of different stacking aren't told apart. Wavenumbers are with the slab held still, so by the reduced mass the stretch of a bond to one of its atoms is too low, by up to about half where that atom is much the lighter. The layer is held still too, so the stretch of a heavy atom's bond to one of its light atoms can be several times too low. The layer's copies are spectators, and whatever the equation names is added to them. Every structure has that same count, which stay whole on the slab but are arranged anew, and its energy is taken against the layer alone, as its own search arranged it, which needn't be the lowest way. What is added can squeeze the spectators into the rest of a small cell, which can cost more than on a wide face at this coverage. Only a metal atom that is added, bare or in a complex, may bond to spectators, and not if one of its ligands is their like. Any other bond to one counts as another species, and so as another step. Whether such a layer would form, or last at a process's temperature, isn't tested here.", "the_layer_alone_in_rev-vdW-DF2": {"copies_by_their_bonds": {"Cl to 2 Al": 4, "Cl to 1 Al": 4, "Cl to 1 Al and 2 Ti": 2, "Cl to 2 Al and 2 Ti": 2}, "it_rebuilds_the_face": "It moves atoms of the slab by up to about 1.4 Å."}, "known_errors": ["Against 9 binding energies of H, O and small molecules on Ru, Rh and Ir, derived from measurements, the mean absolute error was 0.33 eV (29% of the mean size) in rev-vdW-DF2, 0.49 (43%) in r²SCAN+rVV10, 0.33 (29%) in optB88-vdW and 0.29 (25%) in RPBE. In rev-vdW-DF2, all of them were too strong. RPBE's error is mostly that of NH₃ and two alkanes, which it binds too weakly or not at all. In rev-vdW-DF2, 7 differences between them of over 0.2 eV (0.61 on average) were 25% off, and 100% had the right sign. So rev-vdW-DF2 missed our pass mark (0.2 eV and 25%, with differences under 50% off and 85% right in sign). Trends between faces are barely tested. No measured case had a halogen, a precursor or a large ligand, or was on Mo or a compound.", "In all 26 whole reactions that were checked against tabulated enthalpies (of metal halides, carbonyls and RuO₄), all four methods put the way from the gaseous precursor to the film too far uphill, by a mean 1.6 to 1.9 eV a molecule (47% to 57% of the mean size). Their spread doesn't show this error, and how it's shared among the steps is unknown.", "That check is of clean faces. Among spectators only two values were checked, water's binding among O on Ru and CO's barrier to burning among O on Rh (with 0.44 of a layer, against the measured 0.5), and the mean absolute error was 0.18 eV (20% of the mean size) in rev-vdW-DF2, 0.33 (37%) in r²SCAN+rVV10, 0.18 (21%) in optB88-vdW and 0.27 (30%) in RPBE. These are too few for a pass.", "A lower arrangement may exist. A fragment that is no step's reactant has seldom had such a start.", "Of 161 random states and tops on covered faces, a search twice as long from another seed found one lower by over 0.1 eV for 29 (18%), by 1.12 eV at most, and only a higher one for 25. It found one for 1 of the 2 that had none.", "In 14 random cases with no spin in the narrower cells, VASP's r²SCAN+rVV10 gave the saddles' heights over their two ends within 0.008 eV of this program's on average (1.0% of their mean size), and 0.04 eV at worst."], "search": "The learned potential PET-MAD relaxed 112 starts, and then 96 changes to the lowest. The starts brought the free molecule down onto the layer or into a hole in it, or took its poses from the clean face, so a lower form may lie behind a barrier. Some were set aside, as one of the slab's atoms left its site (27 starts); it broke up (3 starts). Another learned potential relaxed the lowest again. DFT relaxed 7 of the proposed structures.", "reaction": "AlI3(g) → AlI3*", "its_energy_eV": {"covered": {"rev-vdW-DF2": -1.35, "r²SCAN+rVV10": -1.53, "optB88-vdW": -1.46, "RPBE": -0.1, "range": "1.43 eV, 129% of their mean size (0.18 eV without RPBE)", "signs": "agree"}}, "entrance": "PET-MAD pressed the molecule through the layer onto the slab and lifted it off in several ways, and DFT relaxed only the highest point of the lowest one or two, with the height of its centre held and springs that keep its bonds from stretching far, which can raise it. A point whose layer then moved by over 0.8 Å is passed over, so the easiest way in may be lower. It lay 6.2 Å from the slab, and at -0.14 eV against the free molecule in rev-vdW-DF2. So no clear barrier over the gas was seen, but the potential may hide one further in. The layer moved by up to 0.3 Å in that relaxation, so a point further in may lie higher.", "in_rev-vdW-DF2": {"bonded": "I to 1 Al; Al to a spectator's Cl", "bonds_to_the_slab_Å": {"I2–Al(s)": [2.73]}, "own_bonds_Å": {"Al1–I2": 2.69, "Al1–I3": 2.49, "Al1–I4": 2.49}, "bader_charge_e": 0.11, "bader_charges_e": {"Al1": 2.14, "I2": -0.68, "I3": -0.67, "I4": -0.67}, "work_function_eV": {"the_layer_alone": 5.56, "with_it": 5.49}, "to_the_nearest_spectators_Å": ["Al1–Cl(l) 2.24", "I2–Cl(l) 3.57", "I3–Cl(l) 3.87"], "structure_Å": "Al1 0.00 0.00 3.49; I2 2.34 0.33 2.22; I3 -0.40 2.08 4.79; I4 0.18 -2.19 4.66; Al(s) 1.58 0.30 -0.40; Cl(l) -1.46 -0.23 1.81; Cl(l) 4.97 0.12 -0.19; Cl(l) -2.26 3.07 1.55"}, "notes": ["On the clean face it relaxed to AlI2* + I*."], "doubts": ["Some of these results are doubtful; see the notes after them."], "notes_on_the_results": {"doubts": ["AlI3*, with the layer, moves an atom of the slab by about 1.93 Å, so it doesn't simply lie on the face as that was cut.", "The layer itself may not last. In rev-vdW-DF2 a structure of it in which one of the slab's atoms left its site lay 0.17 eV lower, and was set aside."]}, "run_times": ["a search for a fragment's layers with the learned potential PET-MAD (108 atoms): 5,760 s on 16 vCPUs (AMD EPYC).", "anneals by molecular dynamics, and relaxations with a learned potential, and not DFT (96 atoms): 136 s on one shared H100.", "relaxations with a learned potential, and not DFT, 2 runs (96 to 100 atoms): 1 to 2 s each on one shared H100.", "rev-vdW-DF2 relaxation of a slab in our DFT code, 12 runs (96 to 100 atoms): 75 to 241 s each on 16 vCPUs (AMD EPYC, Intel Xeon).", "rev-vdW-DF2 single point on a slab in our DFT code, with a search for lower electronic states, 7 runs (96 to 100 atoms): 36 to 714 s each on 16 vCPUs (AMD EPYC, Intel Xeon).", "a search for a fragment's poses with the learned potential PET-MAD (88 atoms): 600 s on 16 vCPUs (AMD EPYC).", "a search for a fragment's poses among spectators with the learned potential PET-MAD (100 atoms): 3,107 s on 16 vCPUs (Intel Xeon).", "r²SCAN+rVV10 single point on a slab in our DFT code, with a search for lower electronic states, 4 runs (96 to 100 atoms): 190 to 523 s each on 16 vCPUs (AMD EPYC, Intel Xeon).", "optB88-vdW single point on a slab in our DFT code, with a search for lower electronic states, 4 runs (96 to 100 atoms): 58 to 237 s each on 16 vCPUs (AMD EPYC, Intel Xeon).", "RPBE single point on a slab in our DFT code, with a search for lower electronic states, 4 runs (96 to 100 atoms): 46 to 313 s each on 16 vCPUs (AMD EPYC, Intel Xeon).", "rev-vdW-DF2 force constants of an adsorbate by finite differences in our DFT code (100 atoms): 543 s on 16 vCPUs (Intel Xeon).", "rev-vdW-DF2 relaxation with a molecule's height held in our DFT code, with the learned potential PET-MAD choosing the steps, 2 runs (100 atoms): 136 to 254 s each on 16 vCPUs (Intel Xeon)."]}